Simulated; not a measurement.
{"step": "Al(CH3)3F* + RhF5* → Al(CH3)2F* + Rh(CH3)F5*", "face": "RhAl(110)", "about": "Part of a network of reactions for the thermal atomic layer deposition of RhAl on itself. The slab was cut from the crystal at rev-vdW-DF2's lattice (a = 2.990 Å), and is 6.4 Å thick, with its lowest 50% of atoms held and Al and Rh outermost. In rev-vdW-DF2 it had the lowest surface energy of 8 endings of 5 low-index faces that aren't polar, each in its smallest cell, at chemical potentials midway between those of the film's equilibria with its two neighbouring solids. In rev-vdW-DF2's tests of this slab with Cl, CO and an adatom, a finer k-mesh than the energies' moved an energy of adsorption by up to 0.04 eV (2.3%), a wider cell (where the site was the same) by 0.009 eV (0.5%), and more held layers by 0.06 eV (3.7%), where the percentages are of those energies' mean size.", "method": "Plane-wave PAW DFT in our DFT code. rev-vdW-DF2 made the structures and vibrations, from starts that learned potentials proposed, and r²SCAN+rVV10, optB88-vdW and RPBE are single points on those structures. optB88-vdW is close kin to rev-vdW-DF2, so their agreement shows little, and RPBE has no dispersion, so it binds large fragments too weakly. A star marks what is adsorbed. Each fragment is alone in its cell on a clean face, where a film that grows is crowded and rough. Energies are electronic, with no zero-point energy unless they say so. The slab is Al56Rh56, with its lowest 56 atoms held, in a cell of 1.77 nm² by 25 Å, with a dipole correction. Its k-mesh is 2×2 shifted for structures and 2×2 shifted for energies, which are extrapolated from a Gaussian smearing of 0.2 eV. Each energy had a search for lower electronic states. rev-vdW-DF2's also tested for a magnet, and the other methods have spin only where it found one. Wavenumbers are with the slab held still, so by the reduced mass the stretch of a bond to one of its atoms is too low, by up to about half where that atom is much the lighter. Reactants and products are each at their lowest found, and apart, from runs that aren't among those timed here. Atoms count as bonded within 1.22 times the sum of their covalent radii plus 0.1 Å, and hollows of different stacking aren't told apart.", "search": "The learned potential PET-MAD began 36 scans and 80 guesses with the bonds half made, and refined the lowest. Another learned potential climbed from 32 copies of the lowest tops. DFT tried 2 of the lowest paths, and a lower one may exist. Moves between sites and conformers are taken to be faster than the step. One calculator jumped between all these structures, which is the likely cause of any warning on its trajectory's energy.", "known_errors": ["Against 15 barriers of small molecules on Ru, Rh, Ir and NiAl, derived from measurements (three are those of functionals that match molecular beams, one of them RPBE), the mean absolute error was 0.41 eV (46% of the mean size) in rev-vdW-DF2, 0.50 (55%) in r²SCAN+rVV10, 0.35 (39%) in optB88-vdW and 0.16 (18%) in RPBE. On average rev-vdW-DF2 put the 7 from the gas 0.56 eV (77%) too low, the 5 splittings on the surface 0.29 eV (31%) too low and the 3 recombinations 0.28 eV (22%) too high. In rev-vdW-DF2, 29 differences between them of over 0.2 eV (0.87 on average) were 58% off, and 86% had the right sign. So rev-vdW-DF2 missed our pass mark (0.2 eV and 25%, with differences under 50% off and 85% right in sign). RPBE met it. Trends between faces are barely tested. No measured case had a halogen, a precursor or a large ligand, or was on Mo or a silicide.", "In all 26 whole reactions that were checked against tabulated enthalpies (of metal halides, carbonyls and RuO₄), all four methods put the way from the gaseous precursor to the film too far uphill, by a mean 1.6 to 1.9 eV a molecule (47% to 57% of the mean size). Their spread doesn't show this error, and how it's shared among the steps is unknown.", "A random 162 steps were searched again on PET-MAD alone, about three times as hard and from another seed. In rev-vdW-DF2 its top was over 0.1 eV lower (about 14% of a typical barrier) in 24, and that much higher in 11. Only 10 of the lower ones were converged saddles that lead to the products, and those were at most 0.5 eV lower.", "As a test of the program alone, VASP made r²SCAN+rVV10 single points on the same structures for 1099 steps of smaller fragments without spin. Its barriers differed from our DFT code's by a mean 0.004 eV (0.6% of their mean size), and by at most 0.03."], "outcome": "On the lowest proposed path DFT couldn't converge this step's saddle, so the barrier is only an estimate, which may be too high or too low. The top is no stationary point: DFT relaxed it with its reacting coordinates held where PET-MAD's path was highest, and with springs on any other bond within the adsorbate that was about to part. Its distances from the slab were held too, as a first relaxation slid away from that point or was otherwise unsound. ", "reaction_energy_eV": {"rev-vdW-DF2": 0.33, "r²SCAN+rVV10": 0.46, "optB88-vdW": 0.58, "RPBE": 0.25, "range": "0.33 eV, 81% of their mean size (0.25 eV without RPBE)", "signs": "agree"}, "in_rev-vdW-DF2": {"apart": {"Al(CH3)3F*": "H to 1 Rh (×2); F to 1 Al", "RhF5*": "Rh to 1 Rh; F to 1 Al (×4)", "Al(CH3)2F*": "Al to 2 Al and 2 Rh; C to 1 Rh; F to 1 Al", "Rh(CH3)F5*": "F to 1 Al (×2); F to 1 Rh"}, "at_the_top": {"bonds_to_the_slab_Å": {"F14–Al(s)": [1.79], "Rh15–Rh(s)": [2.5], "F16–Al(s)": [1.78], "F17–Al(s)": [1.78], "F19–Al(s)": [1.78], "F20–Al(s)": [1.84]}, "own_bonds_Å": {"Al1–C2": 1.98, "Al1–C6": 1.96, "Al1–C10": 2.29, "Al1–F14": 1.89, "Rh15–F16": 2.25, "Rh15–F17": 2.28, "Rh15–F18": 1.96, "Rh15–F19": 2.23, "Rh15–F20": 2.27}, "bader_charge_e": -3.31, "bader_charges_e": {"Al1": 2.29, "C2": -0.68, "C6": -0.7, "C10": -0.49, "F14": -0.94, "Rh15": 1.11, "F16": -0.82, "F17": -0.82, "F18": -0.55, "F19": -0.83, "F20": -0.83}, "work_function_eV": {"clean": 5.02, "with_it": 5.95}, "d_band_centre_of_the_bonded_atoms_when_clean_eV": -1.62, "moment_of_the_cell_μB": 2.14, "largest_move_of_a_slab_atom_Å": 0.34, "wavenumbers_cm-1": "163i 67i 12 37 49 65 76 88 92 101 106 111 123 127 132 142 151 154 167 174 198 206 255 270 277 296 309 358 405 419 425 435 462 476 490 518 557 578 611 649 655 673 902 1123 1160 1321 1351 1373 1392 1399 1406 2802 2841 2928 2937 2982 2997 2997 3007 3032"}}, "notes": ["Whatever has over nine atoms other than H is in a wider cell than the rest. Each energy is taken against its own cell's clean slab.", "Past the top further bonds part, to give Al(CH3)2F2* + Rh(CH3)F2* + 2 F*, so the path doesn't end at the equation's products, and any backward rate follows only from detailed balance."], "run_times": ["a search for a fragment's poses with the learned potential PET-MAD (126 atoms): 694 s on 16 vCPUs (AMD EPYC).", "a search for a step's saddles with the learned potential PET-MAD (132 atoms): 3,841 s on 16 vCPUs (AMD EPYC).", "rev-vdW-DF2 search for a saddle and its ends in our DFT code, with the learned potential PET-MAD choosing the steps (132 atoms): 19,124 s on 16 vCPUs (AMD EPYC).", "rev-vdW-DF2 relaxation of a slab in our DFT code (112 atoms): 67 s on 16 vCPUs (AMD EPYC).", "rev-vdW-DF2 single point on a slab in our DFT code, with a search for lower electronic states, 3 runs (112 to 132 atoms): 44 to 618 s each on 16 vCPUs (AMD EPYC).", "r²SCAN+rVV10 single point on a slab in our DFT code, with a search for lower electronic states, 2 runs (112 to 132 atoms): 207 to 2,341 s each on 16 vCPUs (AMD EPYC, Intel Xeon).", "optB88-vdW single point on a slab in our DFT code, with a search for lower electronic states, 2 runs (112 to 132 atoms): 58 to 479 s each on 16 vCPUs (AMD EPYC).", "RPBE single point on a slab in our DFT code, with a search for lower electronic states, 2 runs (112 to 132 atoms): 45 to 1,358 s each on 16 vCPUs (AMD EPYC, Intel Xeon).", "searches for saddles and their ends with a learned potential, and not DFT (132 atoms): 31 s on one shared H100.", "rev-vdW-DF2 relaxation of a held top in our DFT code, with the learned potential PET-MAD choosing the steps (132 atoms): 792 s on 16 vCPUs (AMD EPYC).", "rev-vdW-DF2 force constants of an adsorbate by finite differences in our DFT code, 4 runs (132 atoms): 1,581 to 3,430 s each on 16 vCPUs (AMD EPYC, Intel Xeon)."]}